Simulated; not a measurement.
{"formula": "HfO2", "space_group": "P4_2/mnm", "property": "relaxed structure and formation energy", "method": {"name": "r²SCAN", "program": "dft", "known_error": "On oxides and halides in our tests, it missed measured formation enthalpies by 0.07 eV per atom and volumes by 1% on average. Its competing phases and elements may have used any of our builds. Put on one zero, their energies agreed within 0.13 meV per atom in nine of ten, but about one magnetic run in fifty ended in another state."}, "notes": ["A learned potential took the relaxation's first steps, and DFT finished it. No distortion of lower symmetry was looked for, except any that an order of spins or orbitals brings, so the crystal may be unstable against one.", "The values with spin–orbit coupling rest on a further run, with no atom moved. All the others leave it out.", "The hull is built from a list of measured and predicted phases of these elements, in the same method. Most of those were relaxed by a learned potential and then loosely by DFT, which in a few left the potential's cell as it was.", "In our tests the cohesive energies of 22 transition metals missed by 0.4 eV per atom on average, and a compound carries its elements' errors in proportion.", "The formation energy is relative to hcp Hf and O₂ molecules.", "The gap in r²SCAN is typically 20 to 30% too narrow, by our tests."], "caution": "Some of these results are doubtful; see the notes after them.", "values": {"formation_energy_eV_per_atom": -3.761, "energy_above_hull_meV_per_atom": 41, "cohesive_energy_eV_per_atom": 7.78, "band_gap_eV": 4.53, "gap_is_direct": true, "least_direct_gap_eV": 4.53, "density_g_per_cm3": 9.27, "volume_Å3_per_atom": 12.56, "magnetic_order": "none", "formation_energy_with_spin_orbit_eV_per_atom": -3.757, "band_gap_with_spin_orbit_eV": 4.52, "least_direct_gap_with_spin_orbit_eV": 4.52, "dimensions_of_bonding": 3, "is_polar": false, "nearest_neighbours_Å": {"Hf–O": 2.09}, "neighbours": {"Hf": "6 O at 2.09 Å [HfO₆ octahedron, angles 79 to 101°]", "O": "3 Hf at 2.09 Å"}, "shortest_distances_of_other_pairs_Å": {"Hf–Hf": 3.22}, "lowest_mixture_of_other_formulas": [{"formula": "Hf7O13", "space_group": "P-1", "share_of_atoms": 0.952, "formation_energy_eV_per_atom": -3.582, "structure_is_by_analogy": true}, {"formula": "O2", "space_group": "C2/m", "share_of_atoms": 0.048, "formation_energy_eV_per_atom": -0.028, "structure_is_from": "the Materials Project"}], "energy_above_that_mixture_meV_per_atom": -348}, "measured": ["Measured on HfO2 (phase not stated): band gap 6.0 eV.", "Measured on HfO2 (phase not stated): band gap 5.6 eV.", "Measured on HfO2 (phase not stated): cohesive energy 7.815 eV per atom (heats of formation).", "Measured on HfO2 (phase not stated): density 10.1 g/cm³.", "Measured on HfO2 (phase not stated): density 10.2 g/cm³.", "Measured on HfO2 (phase not stated): density 10.108 g/cm³ (X-ray diffraction).", "Measured on HfO2 (phase not stated): formation enthalpy -3.8469 eV/atom (298 K).", "Measured on HfO2 (monoclinic, P21/c): formation enthalpy -1140 kJ/mol (298 K).", "Measured on HfO2 (phase not stated): formation enthalpy -1110 kJ/mol, or -3.85 eV/atom.", "Measured on HfO2 (monoclinic, P21/c): smallest direct gap 5.61 eV (powder, 300 K, diffuse reflectance).", "Measured on HfO2 (phase not stated): smallest direct gap 5.9 eV.", "Measured on HfO2 (P21/c): volume 11.53 Å³/atom (diffraction)."], "structure": {"cell": {"a": 4.838, "c": 3.22}, "sites": [["Hf", "2a", 0, 0, 0], ["O", "4f", 0.3051, 0.3051, 0]], "relaxed_in": "r²SCAN", "before_relaxation": {"source": "a calculated one from the Materials Project", "space_group": "P4_2/mnm", "cell": {"a": 4.814, "c": 3.205}, "sites": [["Hf", "2a", 0, 0, 0], ["O", "4f", 0.305, 0.305, 0]]}}, "notes_on_the_results": {"notes": ["Through its 6 O, Hf shares edges with 2 Hf, and corners with 8 Hf (Hf–O–Hf 130°).", "The crystal lies 41 meV per atom above another structure of this formula, a measured one (COD 1528988) in space group P2_1/c. That structure has a formation energy of −3.802 eV per atom and 11.6 Å³ per atom, and is listed with 12 atoms in its primitive cell. On its own mesh of k-points, that structure's gap is 4.6 eV in r²SCAN.", "No moments survive from a start with parallel spins.", "The band gap is direct, at Γ."]}, "run_times": {"relaxation_and_ground_state": ["The learned potential PET-MAD, first guess at the structure, which DFT may not use (6 atoms): 12 s on 4 vCPUs (AMD EPYC).", "r²SCAN single point, 3 runs (6 atoms): from 4 s (72 k-points) to 7 s (504 k-points) on 4 vCPUs (AMD EPYC), summing to 17 s.", "r²SCAN relaxation (6 atoms, 175 k-points, 7 steps): 9 s on 4 vCPUs (AMD EPYC).", "r²SCAN single point with band energies, 2 runs (6 atoms, 175 k-points): 4 s (bands at 3 k-points) and 8 s (bands at 93 k-points) on 4 vCPUs (AMD EPYC).", "r²SCAN+SOC single point with band energies (6 atoms, 72 k-points, bands at 10 k-points): 7 s on 4 vCPUs (AMD EPYC).", "Together these used 3.8 vCPU-minutes."]}}